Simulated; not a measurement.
{"formula": "MgGa2GeN4", "space_group": "I-42m", "property": "phonon spectrum", "method": {"name": "harmonic phonons by finite displacements in r²SCAN", "program": "The DFT code for the forces and phonopy 4.13 for the interpolation, with our own scripts for the force constants and sums", "known_error": "In our tests of r²SCAN on insulators without moments, the highest optical frequency at Γ, without any longitudinal shift, was typically 1.3% from the measured one (91 crystals) and the entropy at 298 K 1.2% (62), with nine in ten within about 6 and 4%, but one soft polar mode was 30% too low."}, "notes": ["The force constants are from frozen waves at 10 distinct wavevectors, on a superlattice that is at least 12 Å across.", "The LO–TO splitting is from Born charges and ε∞ found by perturbation theory with r²SCAN.", "The optical frequencies at Γ are without the shift of the longitudinal modes.", "The sums over the modes are given whether or not the crystal survives to each temperature, and leave out anharmonicity and thermal expansion.", "An instability between the calculated wavevectors could be missed, as could a weak one to a uniform strain.", "The Debye temperature is that of a Debye spectrum with the same mean frequency, and can lie far from the usual one, which rests on the sound waves.", "The dispersion's lines are in the reciprocal axes of the conventional cell, and run from Γ up to the wave that doubles the primitive cell. A point with * is interpolated, which is least sure for the lowest branches, and can make a real mode imaginary. At ζ = 0 the longitudinal modes have their shift for that direction.", "Wavevectors q are in the reciprocal axes of the conventional cell.", "The remaining notes are on the crystal's structure and ground state.", "The gap in r²SCAN is typically 20 to 30% too narrow, by our tests."], "structure": {"cell": {"a": 4.574, "c": 8.815}, "sites": [["Mg", "2a", 0, 0, 0], ["Ga", "4d", 0, 0.5, 0.25], ["Ge", "2b", 0, 0, 0.5], ["N", "8i", 0.2319, 0.2319, 0.3742]], "relaxed_in": "r²SCAN", "starting_structure": "a calculated one from the Alexandria database"}, "values": {"has_imaginary_modes": false, "highest_frequency_cm-1": 787, "optical_frequencies_at_gamma_cm-1": [208, 222, 222, 260, 260, 279, 358, 358, 375, 535, 553, 553, 564, 564, 582, 619, 660, 683, 683, 708, 728], "highest_longitudinal_frequency_at_gamma_cm-1": 787, "frequencies_at_zone_boundary_cm-1": {"q = (1/2, 0, 1/2)": [133, 163, 169, 189, 199, 204, 255, 265, 299, 325, 336, 348, 536, 536, 562, 573, 586, 598, 651, 664, 703, 716, 725, 756], "q = (1/2, 1/2, 0)": [137, 140, 151, 153, 170, 191, 213, 259, 290, 356, 367, 403, 533, 544, 556, 560, 575, 577, 614, 669, 696, 709, 718, 745], "q = (0, 0, 1)": [152, 152, 181, 181, 191, 217, 217, 222, 241, 279, 396, 396, 544, 544, 580, 588, 588, 608, 632, 673, 673, 676, 757, 766]}, "dispersion_cm-1": {"(ζ, 0, 0)": {"ζ = 0": [0, 0, 0, 208, 222, 223, 259, 260, 279, 358, 359, 375, 535, 553, 554, 564, 582, 619, 659, 660, 683, 708, 728, 774], "ζ = 1/4*": [84, 90, 126, 192, 211, 230, 242, 253, 302, 346, 354, 359, 542, 546, 549, 570, 579, 612, 649, 675, 692, 710, 725, 767], "ζ = 1/2": [145, 155, 155, 166, 214, 219, 256, 264, 296, 323, 343, 345, 533, 541, 567, 567, 583, 600, 642, 681, 696, 716, 723, 758], "ζ = 3/4*": [144, 157, 175, 182, 193, 221, 226, 257, 264, 293, 368, 379, 537, 545, 574, 578, 591, 600, 631, 678, 682, 695, 751, 756], "ζ = 1": [152, 152, 181, 181, 191, 217, 217, 222, 241, 279, 396, 396, 544, 544, 580, 588, 588, 608, 632, 673, 673, 676, 757, 766]}, "(ζ, ζ, 0)": {"ζ = 0": [0, 0, 0, 208, 222, 223, 259, 260, 279, 358, 359, 375, 535, 553, 554, 564, 582, 619, 659, 660, 683, 708, 728, 774], "ζ = 1/8*": [46, 68, 100, 200, 220, 231, 241, 247, 300, 348, 361, 367, 540, 550, 551, 564, 582, 614, 655, 665, 689, 708, 727, 771], "ζ = 1/4": [89, 129, 178, 179, 200, 209, 217, 253, 311, 342, 351, 374, 542, 547, 554, 563, 577, 601, 639, 676, 699, 702, 724, 761], "ζ = 3/8*": [125, 155, 158, 168, 188, 196, 202, 255, 297, 349, 361, 393, 536, 549, 556, 567, 570, 582, 620, 677, 694, 706, 721, 750], "ζ = 1/2": [137, 140, 151, 153, 170, 191, 213, 259, 290, 356, 367, 403, 533, 544, 556, 560, 575, 577, 614, 669, 696, 709, 718, 745]}, "(0, 0, ζ)": {"ζ = 0": [0, 0, 0, 208, 222, 222, 259, 259, 279, 358, 358, 376, 553, 553, 564, 564, 582, 619, 652, 660, 683, 683, 728, 787], "ζ = 1/4*": [50, 50, 64, 206, 219, 219, 252, 252, 275, 365, 365, 366, 551, 551, 568, 568, 586, 612, 650, 664, 682, 682, 731, 786], "ζ = 1/2": [95, 95, 126, 200, 209, 209, 236, 236, 265, 340, 380, 380, 547, 547, 577, 577, 595, 598, 643, 670, 678, 678, 739, 781], "ζ = 3/4*": [132, 132, 183, 193, 193, 194, 223, 223, 254, 304, 391, 391, 545, 545, 584, 584, 585, 604, 636, 674, 675, 675, 749, 773], "ζ = 1": [152, 152, 181, 181, 191, 217, 217, 222, 241, 279, 396, 396, 544, 544, 580, 588, 588, 608, 632, 673, 673, 676, 757, 766]}}, "density_of_states": {"bin_width_cm-1": 40, "percent_of_modes": [0, 1, 2, 7, 10, 9, 5, 4, 7, 5, 0, 0, 0, 10, 14, 3, 7, 9, 7, 1]}, "mean_frequency_cm-1": 434, "mean_frequency_by_element_cm-1": {"Mg": 353, "Ga": 237, "Ge": 283, "N": 591}, "debye_temperature_of_the_mean_frequency_K": 833, "widest_gap_cm-1": 129, "branch_groups": [{"branches": 12, "range_cm-1": [0, 403], "kinetic_energy_percent": {"Ga": 47, "Ge": 22, "Mg": 20, "N": 11}}, {"branches": 12, "range_cm-1": [532, 787], "kinetic_energy_percent": {"N": 89}}], "zero_point_energy_meV_per_atom": 80.8, "vibrational_free_energy_meV_per_atom": {"50 K": 81, "100 K": 80, "200 K": 74, "298 K": 62, "600 K": -9, "1000 K": -156}, "vibrational_entropy_J_per_K_mol_atoms": {"50 K": 0.5, "100 K": 2.8, "200 K": 9.0, "298 K": 15.0, "600 K": 29.1, "1000 K": 41.0}, "isochoric_heat_capacity_J_per_K_mol_atoms": {"50 K": 1.5, "100 K": 5.7, "200 K": 12.6, "298 K": 17.2, "600 K": 22.4, "1000 K": 24.0}, "isochoric_specific_heat_at_298_K_J_per_g_K": 0.47, "mean_on_site_force_constant_N_per_m": {"Mg": 202, "Ga": 289, "Ge": 450, "N": 306}, "rms_displacement_along_one_axis_at_298_K_Å": {"Mg": 0.068, "Ga": 0.06, "Ge": 0.055, "N": 0.064}, "rms_displacement_along_one_axis_at_0_K_Å": {"Mg": 0.048, "Ga": 0.035, "Ge": 0.033, "N": 0.049}, "rms_displacement_by_axis_at_298_K_Å": {"Mg": {"c": 0.073, "perpendicular to c": 0.066}, "Ga": {"c": 0.061, "perpendicular to c": 0.059}, "Ge": {"c": 0.054, "perpendicular to c": 0.055}, "N": {"c": 0.065, "perpendicular to c": 0.063}}}, "ground_state": {"method": "r²SCAN", "program": "dft", "energy_above_hull_meV_per_atom": 24, "magnetic_order": "none"}, "notes_on_the_results": {"notes": ["The zone's boundary is listed only where a wave doubles the cell. The softest mode there has 50% of its kinetic energy on Ga, 36% on Ge and 13% on N. Ge moves furthest."]}, "run_times": {"this_property": ["r²SCAN single point, 11 runs (8 atoms, 256 k-points): 9 to 22 s each on 4 vCPUs (AMD EPYC), summing to 3.5 min.", "r²SCAN single point, 67 runs: from 9 s (16 atoms, 128 k-points) to 35 s (32 atoms, 64 k-points) on 16 vCPUs (AMD EPYC), summing to 20 min.", "r²SCAN DFPT permittivity and Born charges with their ground state (8 atoms, 147 k-points, further k-points of its own for the field's response): 25 s on 4 vCPUs (AMD EPYC).", "phonopy, phonon spectrum and thermal properties from given force constants (8 atoms): 2 s on 4 vCPUs (Intel Xeon).", "phonopy, phonon density of states from given force constants (8 atoms): 2 s on 4 vCPUs (AMD EPYC).", "phonopy, phonon dispersion from given force constants (8 atoms): 2 s on 4 vCPUs (AMD EPYC).", "Together these used 5.5 vCPU-hours."]}}